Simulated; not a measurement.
{"formula": "RbVO2(SeO4)·3H2O", "space_group": "P2_1", "property": "surface energy and band edges", "of": {"face": "(0 0 1)", "termination": "O, with H at 0.14 Å beneath it as cut"}, "method": {"name": "r²SCAN on a slab, with HSE06 for the band edges that are marked so", "program": "dft", "known_error": "In our tests on ten faces, ionisation energies were on average 0.4 eV off in HSE06 and 0.8 in r²SCAN, and up to 1.1 and 1.7 too low (MgO), and seven faces' affinities 0.3 and 0.4 eV off on average, and up to 0.9 and 1.2; the surface energy is untested."}, "notes": ["The band edges are the crystal's own, and leave out the face's states in the gap.", "The cut breaks 9.5 Rb–O (2.89 to 3.17 Å) bonds per nm², besides 6.3 H···O (1.85 to 2.19 Å) hydrogen bonds, for the two new faces together.", "The slab is bare and stoichiometric. A learned potential (PET-OMat) chose its cut and starting positions, from which r²SCAN relaxed it, with its middle held. A reconstruction may have been missed.", "The remaining notes are on the crystal's structure and ground state.", "In a chromate or an alkali metal's vanadate, the gap in r²SCAN can be too wide, as four were by 15 to 23% in our tests."], "structure": {"cell": {"a": 6.376, "b": 9.924, "c": 6.855, "beta": 108.15}, "sites": [["Rb", "2a", 0.1795, 0.0012, 0.1766], ["V", "2a", 0.1239, 0.3469, 0.3886], ["H", "2a", 0.0258, 0.114, 0.6453], ["H", "2a", 0.1872, 0.6162, 0.2774], ["H", "2a", 0.2771, 0.5522, 0.6913], ["H", "2a", 0.3201, 0.4205, 0.8134], ["H", "2a", 0.3925, 0.6782, 0.0878], ["H", "2a", 0.4739, 0.203, 0.6876], ["Se", "2a", 0.4188, 0.8511, 0.7336], ["O", "2a", 0.047, 0.297, 0.1531], ["O", "2a", 0.066, 0.5594, 0.294], ["O", "2a", 0.1655, 0.8778, 0.5705], ["O", "2a", 0.1863, 0.2073, 0.5236], ["O", "2a", 0.2191, 0.4607, 0.6898], ["O", "2a", 0.3773, 0.7112, 0.2157], ["O", "2a", 0.4313, 0.401, 0.415], ["O", "2a", 0.4525, 0.6916, 0.7909], ["O", "2a", 0.4686, 0.9469, 0.9338]], "relaxed_in": "r²SCAN", "starting_structure": "a calculated one from the Materials Project", "slab": {"atoms": 108, "thickness_A": 19.5, "surface_cell": {"a": 6.38, "b": 9.92, "gamma": 90.0}}}, "values": {"surface_energy_J_per_m2": 0.21, "ionisation_energy_eV": 7.53, "electron_affinity_eV": 4.28, "ionisation_energy_hse06_eV": 8.36, "electron_affinity_hse06_eV": 3.76, "gap_at_face_eV": 3.05, "filled_surface_states_above_valence_top_eV": 0.2, "tensile_surface_stress_averaged_over_directions_N_per_m": 0.4, "outer_atoms_move_out_from_slab_middle_A": {"O": 0.04}}, "ground_state": {"method": "r²SCAN", "program": "dft", "energy_above_hull_meV_per_atom": 1, "magnetic_order": "none"}, "run_times": {"this_property": ["The learned potential PET-OMat, first guess at the structure, which DFT may not use (36 atoms): 12 s on 4 vCPUs (AMD EPYC).", "The learned potential PET-OMat, screening and relaxations of candidate slabs, 6 runs: from 1.8 min (at most 128 atoms, 1 face) to 11 min (at most 128 atoms, 12 faces) on 16 vCPUs (AMD EPYC), summing to 29 min.", "r²SCAN relaxation in a fixed cell, 8 runs (6 k-points, cell with vacuum): from 50 s (72 atoms, 9 steps) to 4.0 min (108 atoms, 16 steps) on 16 vCPUs (Intel Xeon), summing to 15 min.", "r²SCAN single point, 22 runs: from 11 s (36 atoms, 36 k-points) to 5.6 min (108 atoms, 72 k-points, cell with vacuum) on 16 vCPUs, summing to 21 min.", "r²SCAN single point with band energies, 4 runs (108 atoms, bands at 14 k-points, cell with vacuum): from 90 s (12 k-points) to 2.2 min (9 k-points) on 16 vCPUs (Intel Xeon), summing to 6.9 min.", "r²SCAN single point with band energies, 2 runs (36 atoms, bands at 1 k-point): 23 s (12 k-points) and 31 s (24 k-points) on 4 vCPUs (Intel Xeon).", "HSE06 single point with band energies (36 atoms, 12 k-points, bands at 1 k-point): 43 s on 16 vCPUs (Intel Xeon).", "HSE06 single point, 4 runs (72 atoms, 4 k-points, cell with vacuum): 64 s to 1.9 min each on 16 vCPUs (Intel Xeon), summing to 5.9 min.", "Together these used 21 vCPU-hours.", "These runs were for 7 cuts of its faces together."]}}